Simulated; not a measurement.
{"material": "amorphous Zr₀.₈Sc₀.₂O₁.₉ on 4H-SiC", "family": "amorphous insulators on GaN and silicon carbide", "design": {"channel": "4H-SiC", "host": "Zr", "guest": "Sc", "share": 0.2, "nitrogen": 0}, "what": "one cell of amorphous Zr₀.₈Sc₀.₂O₁.₉", "formula": "Sc6Zr24O57", "method": "Quenched from the melt with the learned potential PET-MAD, which also gave the vibrations, and relaxed with its cell in r²SCAN (our DFT code). The gap with vibrations is from one snapshot, so its difference from the gap at rest is noisy. A gap is at Γ. It passes over one filled level for every 20 anions, and up to as many empty ones that are spread over fewer than ten atoms. The optical permittivity is from r²SCAN in VASP.", "check_against_measurements": {"summary": "Barriers for holes were compared with 18 photoemission values from three groups, mostly of simple oxides on GaN. A change of insulator within one group's values was 0.63 eV off, against 1.03 eV for predicting no change, but among the metal oxides alone it was hardly better than predicting no change. Barriers for electrons failed the same check (1.6 eV off, no better than no change), and oxynitrides, the interface's own dipole and the other properties are unchecked.", "properties": {"barrier for holes": {"bar": "missed, with an error in a change of 0.63 eV, where 0.5 was allowed and predicting no change gives 1.03", "least_change_taken_as_resolved": "0.65 eV"}}, "failed": {"barrier for electrons": "an error in a change of 1.63 eV, against a bar of 0.50 and 1.60 for predicting no change"}}, "known_limit": "Against 12 measured cases on GaN and SiC, ten of this method's conduction edges were within about 0.8 eV, as often high as low. MgO's was about 3 eV too low, and that of an oxide of Al and Ti 1.5 eV too high. So a change in the barrier for electrons between insulators was no better than predicting none.", "caveats": ["By our own rule, a cell is partly crystallised if its cations' strongest Bragg peak is over half a perfect crystal's. Glassy ones have 0.15 to 0.4 of it, and some lie between.", "The hybrid's gaps of these glasses can miss those of real films by about 2 eV either way. Silica's is 9.9 eV against a measured 8.9 (Afanas'ev and Stesmans, 2000), and MgO's barriers on GaN are 2.3 eV for holes and 0.1 for electrons, against a measured 1.2 and 2.8 (Supardan and colleagues, 2019)."], "quench_ps": 13.8, "partly_crystallised": true, "density_g_cm3": 5.122, "optical_permittivity_zz": 4.576, "gap_ev": {"r2scan": 4.177, "hse06": 5.274, "dielectric_dependent_pbe0": 5.741, "dielectric_dependent_pbe0_with_vibrations": 5.524}, "cations": {"Sc": {"anions_around": 6.167, "median_bond_angstrom": 2.106}, "Zr": {"anions_around": 6.583, "median_bond_angstrom": 2.134}}, "largest_force_left_ev_angstrom": 0.042, "structure_from_learned_potential": {"lattice_angstrom": [[10.315, 0.0, 0.0], [0.0, 10.315, 0.0], [0.0, 0.0, 10.315]], "sites_fractional": [["Zr", 0.7063, 0.5328, 0.1839], ["O", 0.3817, 0.7189, 0.965], ["Zr", 0.72, 0.0349, 0.8806], ["Zr", 0.3414, 0.1033, 0.8601], ["O", 0.5156, 0.7108, 0.7386], ["Sc", 0.9966, 0.633, 0.7457], ["Zr", 0.0273, 0.6842, 0.4162], ["O", 0.841, 0.2379, 0.4747], ["O", 0.6549, 0.9609, 0.6883], ["Sc", 0.1678, 0.8936, 0.6546], ["Zr", 0.3233, 0.6499, 0.7796], ["O", 0.152, 0.7663, 0.8126], ["Zr", 0.9895, 0.1543, 0.7385], ["O", 0.6524, 0.8419, 0.9247], ["O", 0.1688, 0.8068, 0.3461], ["O", 0.0071, 0.507, 0.9181], ["O", 0.3947, 0.4858, 0.6384], ["O", 0.8296, 0.3629, 0.1995], ["O", 0.3166, 0.9694, 0.0241], ["Zr", 0.1744, 0.4213, 0.5641], ["O", 0.5646, 0.6667, 0.119], ["Sc", 0.8528, 0.8717, 0.1914], ["O", 0.3158, 0.3387, 0.4497], ["O", 0.008, 0.0121, 0.5616], ["O", 0.8201, 0.6779, 0.1239], ["Zr", 0.925, 0.1947, 0.0936], ["Zr", 0.8402, 0.8843, 0.5841], ["O", 0.7898, 0.7091, 0.6664], ["O", 0.7852, 0.172, 0.7333], ["O", 0.1978, 0.566, 0.4252], ["O", 0.3504, 0.4857, 0.894], ["Zr", 0.5788, 0.9383, 0.3461], ["O", 0.9242, 0.0697, 0.2583], ["O", 0.3915, 0.8448, 0.2377], ["Zr", 0.3781, 0.1768, 0.3618], ["Zr", 0.5025, 0.3836, 0.7765], ["O", 0.6937, 0.5115, 0.3757], ["Zr", 0.4143, 0.5506, 0.0797], ["O", 0.7273, 0.1925, 0.0196], ["O", 0.4542, 0.026, 0.4844], ["O", 0.1989, 0.0796, 0.3343], ["O", 0.0632, 0.331, 0.3735], ["O", 0.2248, 0.2544, 0.8159], ["O", 0.8752, 0.8115, 0.3868], ["O", 0.0541, 0.8096, 0.112], ["Zr", 0.8727, 0.4121, 0.3994], ["Sc", 0.2067, 0.4119, 0.2596], ["O", 0.164, 0.528, 0.7259], ["Zr", 0.1976, 0.9444, 0.1827], ["O", 0.4046, 0.5498, 0.2936], ["O", 0.5653, 0.4161, 0.1135], ["O", 0.3541, 0.2885, 0.1986], ["O", 0.0813, 0.2503, 0.5997], ["O", 0.975, 0.5179, 0.5435], ["O", 0.6329, 0.5034, 0.8679], ["O", 0.2078, 0.5347, 0.1013], ["Zr", 0.014, 0.142, 0.4148], ["O", 0.4973, 0.0809, 0.2272], ["O", 0.3513, 0.9566, 0.7303], ["Sc", 0.0009, 0.6192, 0.0779], ["O", 0.6288, 0.3768, 0.6181], ["O", 0.8952, 0.9581, 0.7749], ["O", 0.4975, 0.1873, 0.7169], ["Zr", 0.0228, 0.9013, 0.927], ["O", 0.1304, 0.0232, 0.8043], ["O", 0.4389, 0.2669, 0.9409], ["O", 0.6639, 0.8963, 0.1806], ["O", 0.307, 0.7588, 0.587], ["Zr", 0.649, 0.1745, 0.5823], ["Zr", 0.342, 0.7113, 0.3858], ["O", 0.9759, 0.5592, 0.2772], ["O", 0.5317, 0.0445, 0.9566], ["Zr", 0.4905, 0.8715, 0.6287], ["Zr", 0.7004, 0.6808, 0.8349], ["Zr", 0.1502, 0.3826, 0.9452], ["O", 0.5585, 0.2564, 0.415], ["Sc", 0.5166, 0.4365, 0.468], ["O", 0.0918, 0.3123, 0.1179], ["O", 0.86, 0.9863, 0.0174], ["O", 0.5278, 0.7759, 0.4518], ["O", 0.9798, 0.2454, 0.9071], ["Zr", 0.4945, 0.8614, 0.0524], ["O", 0.9081, 0.7277, 0.8962], ["O", 0.7212, 0.0047, 0.4624], ["O", 0.0211, 0.7703, 0.5989], ["Zr", 0.5433, 0.2198, 0.0908], ["O", 0.0881, 0.0511, 0.0628]]}, "structure_after_r2scan": {"lattice_angstrom": [[10.078, -0.14, -0.318], [-0.14, 10.54, 0.171], [-0.318, 0.171, 10.303]], "sites_fractional": [["Zr", 0.7079, 0.5496, 0.2002], ["O", 0.3874, 0.71, 0.9664], ["Zr", 0.7157, 0.0196, 0.8786], ["Zr", 0.3496, 0.0981, 0.8581], ["O", 0.5142, 0.7175, 0.7463], ["Sc", 0.9951, 0.6344, 0.7431], ["Zr", 0.0109, 0.675, 0.4117], ["O", 0.8498, 0.2258, 0.5123], ["O", 0.6585, 0.9534, 0.6867], ["Sc", 0.1664, 0.8936, 0.6512], ["Zr", 0.3282, 0.643, 0.7813], ["O", 0.1622, 0.7654, 0.8063], ["Zr", 0.9753, 0.1465, 0.7145], ["O", 0.6636, 0.8261, 0.9376], ["O", 0.1632, 0.8046, 0.348], ["O", 1.0, 0.5068, 0.9047], ["O", 0.3835, 0.4872, 0.6407], ["O", 0.7759, 0.3485, 0.2268], ["O", 0.3045, 0.9458, 0.017], ["Zr", 0.1786, 0.4205, 0.5664], ["O", 0.5632, 0.6782, 0.1517], ["Sc", 0.8625, 0.9069, 0.1981], ["O", 0.3135, 0.3398, 0.4483], ["O", 0.0118, 0.0081, 0.5523], ["O", 0.7908, 0.6024, 0.0377], ["Zr", 0.951, 0.1834, 0.0679], ["Zr", 0.8375, 0.8739, 0.5808], ["O", 0.7916, 0.704, 0.6785], ["O", 0.7766, 0.1624, 0.7458], ["O", 0.1843, 0.5646, 0.419], ["O", 0.3455, 0.4819, 0.913], ["Zr", 0.5756, 0.9494, 0.3436], ["O", 0.9265, 0.0825, 0.2537], ["O", 0.3917, 0.8538, 0.2428], ["Zr", 0.3832, 0.1961, 0.3472], ["Zr", 0.4842, 0.3653, 0.7893], ["O", 0.6921, 0.5162, 0.402], ["Zr", 0.4054, 0.5556, 0.0973], ["O", 0.7473, 0.1812, 0.0168], ["O", 0.4717, 0.0449, 0.4832], ["O", 0.2054, 0.0816, 0.3354], ["O", 0.0449, 0.3369, 0.369], ["O", 0.2683, 0.2723, 0.8175], ["O", 0.8675, 0.811, 0.3756], ["O", 0.0455, 0.8178, 0.1182], ["Zr", 0.8486, 0.3925, 0.4148], ["Sc", 0.1951, 0.4208, 0.2613], ["O", 0.1592, 0.5201, 0.73], ["Zr", 0.2053, 0.9385, 0.1898], ["O", 0.3993, 0.5561, 0.3087], ["O", 0.5609, 0.4376, 0.1206], ["O", 0.3394, 0.3159, 0.1965], ["O", 0.1026, 0.2413, 0.5963], ["O", 0.9684, 0.5126, 0.5377], ["O", 0.6108, 0.4991, 0.8551], ["O", 0.1944, 0.5501, 0.1075], ["Zr", 0.0323, 0.1462, 0.4133], ["O", 0.507, 0.1051, 0.2235], ["O", 0.3476, 0.9631, 0.7161], ["Sc", 0.9893, 0.6194, 0.0591], ["O", 0.6156, 0.3607, 0.6317], ["O", 0.9047, 0.9527, 0.7627], ["O", 0.4912, 0.1736, 0.7239], ["Zr", 0.0426, 0.9025, 0.9231], ["O", 0.138, 0.0323, 0.7985], ["O", 0.4828, 0.2511, 0.9613], ["O", 0.6675, 0.9147, 0.1811], ["O", 0.3021, 0.7567, 0.5865], ["Zr", 0.6348, 0.1699, 0.5871], ["Zr", 0.3371, 0.7123, 0.3921], ["O", 0.9238, 0.573, 0.2629], ["O", 0.5282, 0.0155, 0.9375], ["Zr", 0.4855, 0.8724, 0.6303], ["Zr", 0.7059, 0.6666, 0.8525], ["Zr", 0.1524, 0.3897, 0.9297], ["O", 0.5669, 0.273, 0.4102], ["Sc", 0.517, 0.4425, 0.4793], ["O", 0.0777, 0.3285, 0.1079], ["O", 0.8772, 0.9848, 0.0054], ["O", 0.5253, 0.7896, 0.4578], ["O", 0.0062, 0.2421, 0.8807], ["Zr", 0.4966, 0.8541, 0.0501], ["O", 0.9319, 0.7357, 0.8968], ["O", 0.7289, 0.0029, 0.4603], ["O", 0.0169, 0.765, 0.5881], ["Zr", 0.6026, 0.2496, 0.1189], ["O", 0.1049, 0.0604, 0.0655]]}, "run_times": ["r²SCAN and HSE06 on the channel's crystal in our DFT code (8 atoms): 8 s on 16 vCPUs (Intel Xeon).", "melt, quench and vibrations of the glass with PET-MAD, 6 runs (87 atoms): 1,671 to 1,768 s each on 4 vCPUs (AMD EPYC).", "r²SCAN relaxation of the glass in our DFT code, 6 runs (87 atoms): 64 to 250 s each on 16 vCPUs (AMD EPYC, Intel Xeon).", "levels of the glass in our DFT code, once with HSE06 and twice with dielectric-dependent PBE0, 6 runs (87 atoms): 143 to 413 s each on 16 vCPUs (AMD EPYC).", "melt and quench of the insulator on the channel with PET-MAD, 10 runs (267 atoms): 776 to 1,141 s each on 16 vCPUs (AMD EPYC, Intel Xeon).", "r²SCAN relaxation of the stack in our DFT code, 10 runs (363 atoms): 185 to 467 s each on 16 vCPUs (AMD EPYC, Intel Xeon)."]}